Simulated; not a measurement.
{"formula": "SnGe2Si", "space_group": "I-42d", "property": "Mössbauer parameters", "of": {"nucleus": "119Sn"}, "method": {"name": "r²SCAN", "program": "dft", "known_error": "In our tests its isomer shifts missed 27 measured ones by 0.12 mm/s on average, and its splittings were typically a quarter off, and too large for tin(II)."}, "notes": ["The parameters are for atoms at rest. Velocities are for the γ ray of 23.87 keV. The splitting has the sign of eQVzz, for the excited level's tabulated quadrupole moment Q of −132 mb (Stone, IAEA, INDC(NDS)-0833, 2021).", "The isomer shift is against CaSnO₃ or SnO₂, from the density at the nucleus by a straight line that is fitted to the measured shifts of 27 sites. How well it ranks similar crystals hasn't been tested.", "Spin–orbit coupling is left out, which can move the gradients at and beside Sn. In our tests it moved some heavy elements' by next to nothing, and Bi's in Bi₂Se₃ by over half."], "structure": {"cell": {"a": 5.837, "c": 11.575}, "sites": [["Sn", "4a", 0, 0, 0], ["Ge", "8d", 0.2837, 0.25, 0.125], ["Si", "4b", 0, 0, 0.5]], "relaxed_in": "r²SCAN", "starting_structure": "a calculated one from the Alexandria database"}, "values": {"sites": {"Sn": {"isomer_shift_mm_per_s": 1.85, "quadrupole_splitting_mm_per_s": -0.11, "Vzz_1e21_V_per_m2": 1.35, "asymmetry": 0, "Vzz_axis": "along c"}}}, "ground_state": {"method": "r²SCAN", "program": "dft", "energy_above_hull_meV_per_atom": 38, "magnetic_order": "none"}, "notes_on_the_results": {"notes": ["By Löwdin's projections, Sn's valence shell holds 1.29 s and 2.45 p electrons, of which the p orbital along the axis of Vzz holds 0.81 electrons, and the two across it 0.82 each on average. These counts move charge from anions to cations, so they compare only between sites with like neighbours, and to about 0.03 electron. In our tests an imbalance of under 0.2 electron followed the gradient poorly. In a few test crystals an s electron was worth about +3.6 mm/s of shift, and a p electron −0.4.", "The remaining notes are on the crystal's structure and ground state.", "At its size, the gap in r²SCAN is typically 20 to 40% too narrow, by our tests, and can be under half the real one."]}, "run_times": {"this_property": ["r²SCAN single point with electric field gradients (8 atoms, 200 k-points): 7 s on 4 vCPUs (AMD EPYC).", "r²SCAN single point (8 atoms, 200 k-points): 8 s on 4 vCPUs (AMD EPYC).", "Together these used 60 vCPU-seconds."]}}